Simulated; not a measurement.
{"formula": "Ca8PdPt5", "space_group": "I-4", "property": "relaxed structure and formation energy", "method": {"name": "r²SCAN", "program": "our DFT code", "known_error": "On alloys and other crystals with few anions or none in our tests, it missed measured formation enthalpies by 0.05 eV per atom and volumes by 1.5% on average. Its competing phases and elements may have used any of our builds. Put on one zero, their energies agreed within 0.13 meV per atom in nine of ten, but about one magnetic run in fifty ended in another state."}, "notes": ["A learned potential took the relaxation's first steps, and DFT finished it. No distortion of lower symmetry was looked for, except any that an order of spins or orbitals brings, so the crystal may be unstable against one.", "The values with spin–orbit coupling rest on a further run, with no atom moved. All the others leave it out. In our tests on six compounds, our DFT code and VASP differed by 0.01 eV per atom on average in the coupling's effect on the formation energy.", "The hull is built from a list of measured and predicted phases of these elements, in the same method. Most of those were relaxed by a learned potential and then loosely by DFT, which in a few left the potential's cell as it was.", "In our tests the cohesive energies of 22 transition metals missed by 0.4 eV per atom on average, and a compound carries its elements' errors in proportion.", "The states at the Fermi level are averaged over about 0.1 eV.", "A label such as Ca1 counts that element's sites, in the structure's order.", "The formation energy is relative to fcc Ca, fcc Pd (ferromagnetic in r²SCAN, unlike the real metal; the moments lower that metal by about 10 meV per Pd atom) and fcc Pt.", "Our list of phases has no other structure of this formula, so none was compared."], "values": {"formation_energy_eV_per_atom": -0.824, "energy_above_hull_meV_per_atom": 66, "cohesive_energy_eV_per_atom": 4.34, "band_gap_eV": 0.0, "states_at_fermi_level_per_eV_per_atom": 0.33, "unenhanced_sommerfeld_coefficient_mJ_per_K2_per_mol_of_atoms": 0.79, "density_g_per_cm3": 6.99, "volume_Å3_per_atom": 23.8, "magnetic_order": "none", "formation_energy_with_spin_orbit_eV_per_atom": -0.768, "band_gap_with_spin_orbit_eV": 0.0, "states_at_fermi_level_with_spin_orbit_per_eV_per_atom": 0.35, "dimensions_of_bonding": 3, "is_polar": false, "nearest_neighbours_Å": {"Ca–Pt": 2.89, "Ca–Pd": 2.91}, "neighbours": {"Ca1": "5 Pt at 2.89 to 3.17 Å, 1 Pd at 2.91 Å and 3 Ca (1 at 3.34, 1 at 3.35 and 1 at 3.41 Å)", "Ca2": "5 Pt at 2.89 to 3.16 Å, 1 Pd at 3.21 Å and 3 Ca (1 at 3.35 and 2 at 3.41 Å)", "Pd": "8 Ca (4 at 2.91 and 4 at 3.21 Å)", "Pt1": "8 Ca (4 at 2.90 and 4 at 3.14 Å)", "Pt2": "8 Ca at 2.89 to 3.17 Å"}, "lowest_mixture_of_other_formulas": [{"formula": "Ca3Pt2", "space_group": "R-3", "share_of_atoms": 0.893, "formation_energy_eV_per_atom": -0.911, "structure_is_from": "the Materials Project"}, {"formula": "CaPd2", "space_group": "Fd-3m", "share_of_atoms": 0.107, "formation_energy_eV_per_atom": -0.716, "structure_is_from": "the Materials Project"}], "energy_above_that_mixture_meV_per_atom": 66}, "structure": {"cell": {"a": 8.725, "c": 8.755}, "sites": [["Ca", "8g", 0.0691, 0.3214, 0.9466], ["Ca", "8g", 0.0715, 0.1817, 0.3107], ["Pd", "2a", 0, 0, 0], ["Pt", "2c", 0, 0.5, 0.25], ["Pt", "8g", 0.1275, 0.2501, 0.629]], "relaxed_in": "r²SCAN", "before_relaxation": {"source": "a calculated one from the Alexandria database", "space_group": "I-4", "cell": {"a": 8.79, "c": 8.809}, "sites": [["Ca", "8g", 0.0698, 0.322, 0.9467], ["Ca", "8g", 0.0716, 0.1812, 0.31], ["Pd", "2a", 0, 0, 0], ["Pt", "2c", 0, 0.5, 0.25], ["Pt", "8g", 0.1272, 0.2503, 0.6285]]}}, "notes_on_the_results": {"notes": ["No lower state came from starting with parallel spins."]}, "run_times": {"relaxation_and_ground_state": ["The learned potential PET-MAD, first guess at the structure, which DFT may not use (14 atoms): 11 s on 4 vCPUs (AMD EPYC).", "Our DFT code, r²SCAN single point, 4 runs (14 atoms): from 21 s (96 k-points, light settings) to 41 s (96 k-points, spin-polarised, light settings) on 4 vCPUs (Intel Xeon), summing to 2.4 min.", "Our DFT code, r²SCAN single point (14 atoms, 256 k-points): 23 s on 16 vCPUs (Intel Xeon).", "Our DFT code, r²SCAN relaxation (14 atoms, 108 k-points, 5 steps): 18 s on 16 vCPUs (Intel Xeon).", "Our DFT code, r²SCAN single point with band energies (14 atoms, 192 k-points, bands at 128 k-points): 43 s on 16 vCPUs (Intel Xeon).", "Our DFT code, r²SCAN single point with density of states (14 atoms, 4×4×4 k-mesh, 8×8×8 k-mesh for the density of states): 34 s on 16 vCPUs (Intel Xeon).", "Our DFT code, r²SCAN+SOC single point with density of states (14 atoms, 4×4×4 k-mesh, 8×8×8 k-mesh for the density of states): 86 s on 16 vCPUs (Intel Xeon).", "Together these used 65 vCPU-minutes."]}}